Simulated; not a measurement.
{"formula": "SrY2Mg9", "space_group": "R-3m", "property": "magnetic moments under pressure", "method": {"name": "r²SCAN, from cells of slightly less and more volume with the shape and atoms relaxed, at 0 K", "program": "dft", "known_error": "In our tests of r²SCAN on three strongly magnetic metals, the net moment's fall with pressure was within 12% of the measured one in two of them, but three times too small in YFe₂, and in 29 crystals whose d ln m/d ln V was 1 or more, another meta-GGA found no magnetic order in half, and typically differed by a factor of two in the rest."}, "caution": "The crystal's structure or ground state is in some doubt; see the notes after the results.", "structure": {"cell": {"a": 6.14, "c": 29.625}, "sites": [["Sr", "3a", 0, 0, 0], ["Y", "6c", 0, 0, 0.1469], ["Mg", "3b", 0, 0, 0.5], ["Mg", "6c", 0, 0, 0.3344], ["Mg", "18h", 0.164, 0.836, 0.2478]], "relaxed_in": "r²SCAN", "starting_structure": "a calculated one from the Alexandria database"}, "values": {"log_moment_slope_with_log_volume": 0.38, "hydrostatic_bulk_modulus_GPa": 37.8}, "ground_state": {"method": "r²SCAN", "program": "dft", "energy_above_hull_meV_per_atom": 14, "magnetic_order": "antiferromagnetic"}, "notes_on_the_results": {"notes": ["With 2% less and more volume (steps of 0.02 in ln V), and the shape and atoms relaxed, in the same magnetic order, the pressure changes by +0.78 and −0.73 GPa, which is a bulk modulus of 37.8 GPa. Each 1% of volume changes a by 0.34% and c by 0.32%.", "The integral of the spin density's size, which is 0.08 μB per atom, changes by −0.79% when squeezed and by +0.73% when stretched, so d ln m/d ln V is 0.38.", "The remaining notes are on the crystal's structure and ground state.", "Only some starts reach its moments, and DFT often gives such a metal moments that the real one lacks, so this one's may not be real."]}, "run_times": {"this_property": ["r²SCAN relaxation in a fixed cell, 5 runs (24 atoms, 128 k-points, spin-polarised): from 52 s (1 step) to 1.8 min (4 steps) on 16 vCPUs (AMD EPYC), summing to 7.0 min."]}}